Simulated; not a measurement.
{"formula": "BiPS4", "space_group": "P2_1/c", "property": "refractive index and optical absorption", "method": {"name": "r²SCAN with spin–orbit coupling, by independent particles, with the shift that would give HSE06's gap without the coupling, and without excitons, local fields or phonons", "program": "dft", "known_error": "In our tests it missed 15 measured gaps of compounds of Tl, Pb or Bi by 0.4 eV on average, mostly too low, and eight refractive indices were 4% too high."}, "notes": ["Each transition is smeared by 0.1 eV, which limits how well an onset is placed.", "Local fields would lower the index and the absorption most for light polarised perpendicular to its layers. In our tests on four layered semiconductors, that index less the one within the layers was 0.2 to 0.6 too high, so a large birefringence may be half the real one, and a small one many times too small or of the wrong sign.", "The remaining notes are on the crystal's structure and ground state.", "Without spin–orbit coupling, the gap in r²SCAN+rVV10 of a compound of Pb, Bi or Po can be far wider than the real one, as it is in PbTe and Bi₂Te₃.", "With spin–orbit coupling a gap in r²SCAN+rVV10 is usually too narrow, so it needn't be nearer the real one than the gap without."], "structure": {"cell": {"a": 8.326, "b": 6.604, "c": 12.857, "beta": 122.56}, "sites": [["Bi", "4e", 0.0737, 0.1712, 0.1687], ["P", "4e", 0.2091, 0.2298, 0.4642], ["S", "4e", 0.0749, 0.7431, 0.5904], ["S", "4e", 0.2475, 0.5354, 0.8965], ["S", "4e", 0.2637, 0.0502, 0.8746], ["S", "4e", 0.3805, 0.2534, 0.1498]], "relaxed_in": "r²SCAN+rVV10", "starting_structure": "a guess, made by putting other elements into another crystal's structure, and relaxing or resizing it with learned potentials"}, "values": {"refractive_index_at_long_wavelengths": 2.75, "electronic_permittivity": 7.55, "refractive_index_at_589_nm": 3.15, "refractive_index_at_589_nm_by_polarisation": {"nearly perpendicular to the bc plane": 2.91, "along b": 3.2, "at 8° from c": 3.33}, "birefringence_at_long_wavelengths": 0.288, "birefringence_at_589_nm": 0.417, "abbe_number": null, "onset_of_direct_absorption_at_1_per_μm_eV": 2.42, "onset_above_band_gap_eV": 0.07, "onset_of_direct_absorption_at_10_per_μm_eV": 2.59, "direct_absorption_at_589_nm_per_μm": 0, "efficiency_of_an_ideal_solar_cell_0.5_μm_thick_by_direct_absorption_percent": 13.3}, "ground_state": {"method": "r²SCAN+rVV10", "program": "dft", "energy_above_hull_meV_per_atom": 0, "magnetic_order": "none"}, "notes_on_the_results": {"notes": ["Every transition is moved up by 0.51 eV, which without the coupling would make the least direct gap 2.81 eV, as in HSE06. The coupling narrows r²SCAN's least direct gap by 0.38 eV, to 1.91 eV, which the shift makes 2.42 eV. It narrows r²SCAN's band gap by 0.40 eV, and the same change turns the 2.75 eV in HSE06 into 2.36 eV.", "The polarisations' onsets lie close together: their spread, from where one reaches 1 per μm to where all do, is 0.03 eV.", "Up to 9 eV, the mean ε₂, smoothed, has peaks of 7.7 at 2.9 eV and 8.0 at 5.7 eV.", "The mean index rises by 0.7866 from 656 to 486 nm, for an Abbe number of 2.7, which doesn't count, since the crystal absorbs at or near those wavelengths.", "Sunlight (AM1.5G) offers 8.1 mA/cm² above the band gap of 2.36 eV, of which a film 500 nm thick on a mirror, with no reflection at its front, absorbs 7.0 by direct transitions. With only the radiative loss of a perfect absorber with that gap, a film's efficiency would be 13.3%.", "Without the coupling, by the same functional and shift, absorption would reach 1 per μm at 2.97 eV, which is 0.22 eV above its band gap of 2.75 eV; the spread between polarisations would be 0.12 eV; the index at 589 nm would be 2.89; the Abbe number would be 8.3; a film's efficiency would be 5.0%."]}, "run_times": {"this_property": ["r²SCAN single point (24 atoms, 18 k-points): 16 s on 4 vCPUs (AMD EPYC).", "r²SCAN single point (24 atoms, 72 k-points): 13 s on 16 vCPUs (AMD EPYC).", "r²SCAN single point with band energies, 3 runs (24 atoms, 18 k-points): from 18 s (bands at 56 k-points) to 18 s (bands at 55 k-points) on 16 vCPUs (AMD EPYC), summing to 54 s.", "r²SCAN single point with band energies (24 atoms, 18 k-points, bands at 6 k-points): 20 s on 4 vCPUs (AMD EPYC).", "HSE06 single point with band energies (24 atoms, 18 k-points, bands at 10 k-points): 41 s on 32 vCPUs (AMD EPYC).", "r²SCAN+SOC single point with band energies (24 atoms, 18 k-points, with a search for the band edges over many further k-points): 27 s on 16 vCPUs (AMD EPYC).", "r²SCAN+SOC single point with independent-particle optics (24 atoms, 48 k-points, 384-point k-mesh for the optics, 218 empty bands): 38 min on 32 vCPUs (AMD EPYC).", "r²SCAN single point with independent-particle optics (24 atoms, 48 k-points, 384-point k-mesh for the optics, 109 empty bands): 3.1 min on 16 vCPUs (AMD EPYC).", "r²SCAN single point with independent-particle optics (24 atoms, 36 k-points, 109 empty bands): 13 min on 4 vCPUs (AMD EPYC).", "Together these used 23 vCPU-hours."]}}